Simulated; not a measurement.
{"formula": "Ti4CuZn5", "space_group": "P4/mmm", "property": "magnetic ground state among collinear orders", "method": {"name": "r²SCAN", "program": "dft", "known_error": "On metals with no moment on V to Ni or in an f shell in our tests, it told rightly whether a magnet has a net moment or is an antiferromagnet in 4 of 7, gave moments to 7 of 18 that have no magnetic order, and made weak magnets' moments several times too large. Its competing phases and elements may have used any of our builds. Put on one zero, their energies agreed within 0.13 meV per atom in nine of ten, but about one magnetic run in fifty ended in another state."}, "notes": ["The moments are spins alone, and a site's is that within a sphere whose radius is about 0.4 of its atom's shortest bond.", "A label such as Ti1 counts that element's sites, in the structure's order.", "The polarisation is averaged over about 0.1 eV.", "r²SCAN can give a metal moments that are too large, or that the real one lacks, and can choose the wrong order."], "caution": "Some of these results are doubtful; see the notes after them.", "values": {"magnetic_order": "ferrimagnetic", "kind_of_order_is_decided_in_this_method": false, "net_moment_μB_per_formula_unit": 0.09, "magnetisation_T": 0.007, "site_moments_μB": {"Ti1": 0.78, "Ti2": -0.75}, "spin_polarisation_at_fermi_level_percent": 3, "list_of_orders": [{"order": "the ground state's order (spins opposed in all of the Ti1–Ti2 pairs at 3.88 Å, none of the Ti2–Ti2 pairs at 3.88 Å and none of the Ti1–Ti1 pairs at 7.06 Å)", "energy_meV_per_magnetic_atom": -4.3}, {"order": "spins opposed in all of the Ti1–Ti2 pairs at 3.88 Å, all of the Ti2–Ti2 pairs at 3.88 Å and none of the Ti1–Ti1 pairs at 7.06 Å", "energy_meV_per_magnetic_atom": -3.4}, {"order": "spins opposed in all of the Ti1–Ti2 pairs at 3.88 Å, all of the Ti2–Ti2 pairs at 3.88 Å and all of the Ti1–Ti1 pairs at 7.06 Å", "energy_meV_per_magnetic_atom": -3.0}, {"order": "parallel spins", "energy_meV_per_magnetic_atom": 0}]}, "structure": {"cell": {"a": 2.802, "c": 18.819}, "sites": [["Ti", "2g", 0, 0, 0.1893], ["Ti", "2g", 0, 0, 0.3967], ["Cu", "1a", 0, 0, 0], ["Zn", "1d", 0.5, 0.5, 0.5], ["Zn", "2h", 0.5, 0.5, 0.0844], ["Zn", "2h", 0.5, 0.5, 0.2926]], "relaxed_in": "r²SCAN", "starting_structure": "a calculated one from the Alexandria database"}, "ground_state": {"method": "r²SCAN", "program": "dft", "energy_above_hull_meV_per_atom": 22}, "notes_on_the_results": {"notes": ["By their coarse meshes of k-points, the list's energies can be several meV off.", "The magnetic order is undecided, since the lowest states are too close to rank with confidence. One of them has a net moment of 1.9 μB per formula unit, and the values are for another. Spins are parallel out to 3.89 Å, and opposed in all of the Ti1–Ti2 pairs at 3.90 Å and in none of the Ti1–Ti1 pairs at 3.96 Å.", "This is the lowest state found from 28 collinear starts. The list's distances and energies, per Ti, are from rougher runs with fewer k-points, on the structure relaxed from parallel spins. With the two compared states relaxed and with the full k-points, this state lies 4.5 meV per Ti below parallel spins. The list leaves out further states, from −3.0 up."]}}